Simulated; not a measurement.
{"formula": "MoFe4Pt", "space_group": "F-43m", "property": "band gap", "method": {"name": "HSE06, without phonons or spin–orbit coupling", "program": "dft", "known_error": "In our tests HSE06 closed several narrow gaps, of up to 0.3 eV, and an optical one of 0.75 eV. A zero can also be false where the real crystal has a lower symmetry."}, "notes": ["The remaining notes are on the crystal's structure and ground state.", "r²SCAN puts the magnetic metals Cr, Fe and Co too low in energy beside many of their compounds, so one that has been made can seem unstable, most of all where that element is among its competing phases.", "r²SCAN can give a metal moments that are too large, or that the real one lacks, and can choose the wrong order."], "structure": {"cell": {"a": 6.743}, "sites": [["Mo", "4a", 0, 0, 0], ["Fe", "16e", 0.6257, 0.6257, 0.6257], ["Pt", "4c", 0.25, 0.25, 0.25]], "relaxed_in": "r²SCAN", "starting_structure": "a calculated one from the Alexandria database"}, "values": {"band_gap_eV": 0.0}, "ground_state": {"method": "r²SCAN", "program": "dft", "energy_above_hull_meV_per_atom": 119, "band_gap_eV": 0.0, "band_gap_with_spin_orbit_eV": 0.0, "magnetic_order": "ferrimagnetic"}, "notes_on_the_results": {"notes": ["Neither spin has a gap at the Fermi level in HSE06."]}, "run_times": {"this_property": ["HSE06 single point with band energies (6 atoms, 6×6×6 k-mesh, bands at 7 k-points, spin-polarised): 3.2 min on 16 vCPUs (AMD EPYC).", "HSE06 single point (6 atoms, 6×6×6 k-mesh, spin-polarised): 45 s on 16 vCPUs (AMD EPYC).", "Together these used 63 vCPU-minutes."]}}